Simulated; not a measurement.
{"formula": "Ba2MgBi2", "space_group": "Ibam", "property": "Seebeck coefficient against doping and temperature", "of": {"carriers": "electrons"}, "method": {"name": "Boltzmann equation at a constant relaxation time, on HSE06's bands with spin–orbit coupling, as our own script fitted them to its levels and r²SCAN's", "program": "The DFT code and BoltzTraP2 26.3.1", "known_error": "In our tests on 16 doped crystals with gaps under 1 eV in r²SCAN, it missed 66 measured coefficients by 20 μV/K in the median, and nine in ten by under 70."}, "notes": ["BoltzTraP2 interpolated the bands from 220 k-points that symmetry leaves distinct, and misses further points near the edges by about 1 meV.", "The undoped values hang on the gap, and the coefficient above all on the assumption that electrons and holes have the same relaxation time. At 300 K they hold only for a perfect crystal, since a real one's defects can outnumber so few carriers.", "Each mass is that of one parabolic band with as many electrons and the same conductivity or Seebeck coefficient. Those are of the electrons alone, and count the undoped crystal's own among them.", "The values without an axis are for grains of all orientations side by side.", "While one sign of carrier conducts, the coefficient depends on how the relaxation time changes with energy, and not on its length. The second set of values has scattering in proportion to the density of states, which in doped crystals missed measurements by more, nearly always falling short, and sometimes had the wrong sign.", "Doping only moves the Fermi level in the static crystal's bands, which is crude at 10²¹ per cm³. Phonon drag and polarons are left out, and whether the crystal can be so doped or so heated isn't calculated.", "The remaining notes are on the crystal's structure and ground state.", "The ground state's two gaps alone don't show whether spin–orbit coupling has inverted the bands.", "Without spin–orbit coupling, the gap in r²SCAN+rVV10 of a compound of Pb, Bi or Po can be far wider than the real one, as it is in PbTe and Bi₂Te₃.", "With spin–orbit coupling a gap in r²SCAN+rVV10 is usually too narrow, unless the bands are inverted, so it needn't be nearer the real one than the gap without."], "structure": {"cell": {"a": 7.52, "b": 14.541, "c": 7.16}, "sites": [["Ba", "8j", 0.191, 0.3597, 0], ["Mg", "4a", 0, 0, 0.25], ["Bi", "8j", 0.2161, 0.1145, 0]], "relaxed_in": "r²SCAN+rVV10", "starting_structure": "a guess, made by putting other elements into another crystal's structure, and relaxing or resizing it with learned potentials"}, "values": {"net_doping_per_cm3": [1e+18, 1e+19, 1e+20, 1e+21], "seebeck_coefficient_microvolt_per_K": {"300 K": [-419, -230, -106, -42], "600 K": [-448, -360, -195, -81], "900 K": [-56, -333, -259, -116]}, "seebeck_coefficient_with_scattering_by_density_of_states_microvolt_per_K": {"300 K": [-353, -165, -26, -15], "600 K": [-362, -256, -90, -31], "900 K": [-16, -229, -146, -51]}, "seebeck_coefficient_by_axis_microvolt_per_K": {"a": {"300 K": [-439, -253, -139, -61], "600 K": [-487, -418, -250, -108], "900 K": [-66, -383, -314, -143]}, "b": {"300 K": [-434, -245, -119, -29], "600 K": [-473, -370, -196, -62], "900 K": [-140, -355, -248, -94]}, "c": {"300 K": [-402, -210, -74, -42], "600 K": [-400, -321, -160, -82], "900 K": [51, -267, -231, -118]}}, "conductivity_over_relaxation_time_1e18_per_ohm_m_s": {"300 K": [0.058, 0.56, 4.8, 35], "600 K": [0.057, 0.48, 4.4, 34], "900 K": [0.31, 0.52, 4.0, 32]}, "conductivity_over_relaxation_time_by_axis_1e18_per_ohm_m_s": {"a": {"300 K": [0.02, 0.2, 2.2, 32], "600 K": [0.027, 0.23, 2.5, 32], "900 K": [0.2, 0.33, 2.8, 32]}, "b": {"300 K": [0.073, 0.73, 7.3, 49], "600 K": [0.081, 0.7, 6.7, 46], "900 K": [0.4, 0.73, 5.9, 42]}, "c": {"300 K": [0.08, 0.76, 5.0, 24], "600 K": [0.063, 0.52, 4.1, 24], "900 K": [0.33, 0.49, 3.4, 23]}}, "undoped_seebeck_coefficient_microvolt_per_K": {"300 K": 75, "600 K": 22, "900 K": 4}, "undoped_seebeck_coefficient_with_scattering_by_density_of_states_microvolt_per_K": {"300 K": 50, "600 K": 15, "900 K": 30}, "undoped_seebeck_coefficient_by_axis_microvolt_per_K": {"a": {"300 K": 34, "600 K": 61, "900 K": 1}, "b": {"300 K": 113, "600 K": -44, "900 K": -85}, "c": {"300 K": 46, "600 K": 79, "900 K": 108}}, "undoped_conductivity_over_relaxation_time_1e18_per_ohm_m_s": {"300 K": 7.7e-05, "600 K": 0.031, "900 K": 0.31}, "undoped_conductivity_over_relaxation_time_by_axis_1e18_per_ohm_m_s": {"a": {"300 K": 2.5e-05, "600 K": 0.015, "900 K": 0.2}, "b": {"300 K": 0.0001, "600 K": 0.041, "900 K": 0.39}, "c": {"300 K": 0.00011, "600 K": 0.036, "900 K": 0.34}}, "undoped_carriers_of_each_sign_per_cm3": {"300 K": 610000000000000.0, "600 K": 3e+17, "900 K": 3.5e+18}, "fermi_level_above_the_conduction_band_bottom_eV": {"300 K": [-0.06, 0.01, 0.11, 0.32], "600 K": [-0.18, -0.07, 0.08, 0.31], "900 K": [-0.24, -0.16, 0.02, 0.29]}, "conductivity_mass_in_electron_masses": {"300 K": [0.49, 0.5, 0.59, 0.8], "600 K": [0.58, 0.59, 0.64, 0.83], "900 K": [0.67, 0.67, 0.71, 0.87]}, "seebeck_mass_in_electron_masses": {"300 K": [0.56, 0.58, 0.84, 1.4], "600 K": [0.81, 0.83, 0.99, 1.4], "900 K": [1.0, 1.1, 1.1, 1.4]}, "highest_power_factor_over_relaxation_time_1e10_W_per_m_K2_s": {"300 K": 7.4, "600 K": 24, "900 K": 44}, "doping_at_that_power_factor_per_cm3": {"300 K": 4e+20, "600 K": 5e+20, "900 K": 8e+20}, "seebeck_coefficient_at_that_power_factor_microvolt_per_K": {"300 K": -66, "600 K": -108, "900 K": -126}, "with_a_coefficient_of_at_least_100_microvolt_per_K": {"highest_power_factor_over_relaxation_time_1e10_W_per_m_K2_s": {"300 K": 6.0}, "doping_at_that_power_factor_per_cm3": {"300 K": 1e+20}, "seebeck_coefficient_at_that_power_factor_microvolt_per_K": {"300 K": -100}}, "gap_of_these_bands_eV": 0.51}, "ground_state": {"method": "r²SCAN+rVV10", "program": "dft", "energy_above_hull_meV_per_atom": 0, "magnetic_order": "none"}, "notes_on_the_results": {"notes": ["The bands are r²SCAN's, corrected by a fit to HSE06's own levels at 36 k-points. Near the edges the fit misses a point that is left out of it by about 7 meV, on average.", "The bands have a gap of 0.51 eV, against a gap of 0.41 eV in r²SCAN with spin–orbit coupling.", "Within 0.3 eV of their bottom, the conduction bands have minima at the zone-boundary point k = (0, 1, 0) (one valley), at the zone-boundary point k = (0, 1, 0) (one valley, 0.12 eV higher) and at Γ (one valley, 0.22 eV higher). Here k is in the reciprocal axes of the conventional cell. Valleys with a barrier of under 15 meV between them count as one.", "The undoped crystal's own electrons and holes change the coefficient by 10 μV/K or more up to 10¹⁸ per cm³ at 600 K and up to 10¹⁹ at 900 K, and the second set's often at heavier doping and lower temperature too. Those values hang on the gap, and on giving electrons and holes the same relaxation time.", "The highest power factor is sought among the dopings of 10¹⁷ to 10²¹ per cm³ that give the coefficient the carriers' own sign, and leave the Fermi level within 0.5 eV of the gap. At 300 K its coefficient is under 100 μV/K in size, so the carriers' own conduction of heat would leave a poor thermoelectric."]}, "run_times": {"this_property": ["r²SCAN single point, 2 runs (10 atoms): 9 s (32 k-points) and 15 s (96 k-points) on 4 vCPUs (AMD EPYC).", "r²SCAN single point with band energies (10 atoms, 72 k-points, bands at 80 k-points): 12 s on 16 vCPUs (AMD EPYC).", "r²SCAN single point with band energies (10 atoms, 72 k-points, bands at 18 k-points): 17 s on 4 vCPUs (AMD EPYC).", "r²SCAN+SOC single point with band energies, 8 runs (10 atoms, 48 k-points): from 10 s (bands at 6 k-points) to 43 s (bands at 87 k-points) on 16 vCPUs (AMD EPYC), summing to 2.5 min.", "Gaussian-process model of a hybrid's correction to the bands, 3 runs: 1 s each on 4 vCPUs, summing to 3 s.", "HSE06+SOC single point with band energies, 2 runs (10 atoms, 16 k-points, light settings): 42 s (bands at 12 k-points) and 91 s (bands at 18 k-points) on 32 vCPUs.", "BoltzTraP2, band interpolation and Boltzmann transport (10 atoms, 8 bands, 220 irreducible k-points): 6 s on 4 vCPUs (AMD EPYC).", "BoltzTraP2, band interpolation and search for valleys (10 atoms, 8 bands, 220 irreducible k-points): 5 s on 4 vCPUs (Intel Xeon).", "Together these used 2.0 vCPU-hours."]}}